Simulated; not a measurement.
{"formula": "Dy2O3", "space_group": "Ia-3", "property": "point defect", "of": {"defect": "Zr on Dy's site", "site": ["Dy", "8a", 0, 0, 0]}, "method": {"name": "r²SCAN supercell at one k-point, searched from several starting structures in PBEsol, relaxed in VASP, given its energies by single points in our DFT code, corrected for its size, and set against HSE06's band edges, with VASP's changes of energy in a larger supercell of 160 atoms", "program": "VASP 6.6.1 for the supercells' structures, with our DFT code for their energies, our DFT code for the band edges and the permittivity, and pydefect 0.10.1 for the correction", "known_error": "Twenty donors' levels were 0.15 eV from measured ones on average, but the seven deeper than 0.1 eV were 0.4 off and the worst 1.4; formation energies were 0.5 eV off for Schottky and Frenkel pairs, nearly all in halides, and a like calculation of neutral oxygen vacancies was 0.8 eV off; those tests had no larger supercell. All those tests but the oxygen vacancies' had VASP's energies for the supercells, and not our DFT code's. The cells weren't relaxed again in our DFT code, which would usually change the energies only slightly. A capture's relaxation and emission peak are more sensitive to that."}, "notes": ["Aligned by the mean electrostatic potential, HSE06's valence-band top lies 0.71 eV below r²SCAN's, and its conduction-band bottom 0.25 eV above r²SCAN's, whose gap is 4.52 eV with the supercell's settings. The 4f electrons of Dy are held in the core, so any band edge, level or trapping that they would bring is left out. Unless it is said below, a deep level stays put while those edges move, so its depth changes by that edge's shift.", "Where Zr has a partly filled d or f shell, its levels are less sure, since r²SCAN misplaces such a shell.", "Only the nearest neighbours are listed, so longer bonds may be left out. An element's sites are numbered in the order in which the structure lists them. HSE06 often makes so wide a gap too narrow, by a few tenths of an eV or, in the widest, by over 2 eV, so levels may lie further from one edge or both than is given, and one just inside the true gap may be missed. The edges' error also passes into the formation energies of charged states, and of those with a shallow or localised carrier.", "The remaining notes are on the crystal's structure and ground state.", "Dy is calculated as trivalent, with its 4f electrons held in the core, so their moment and levels are left out. Its PAW file is pslibrary's, regenerated with an added f projector that was set by agreement with VASP.", "The gap in r²SCAN is usually too narrow, but the 4f levels that are left out, above all Pr's and Tb's, can really lie inside a wide gap, and make the real one narrower still."], "caution": "The crystal's structure or ground state is in some doubt; see the notes after the results.", "values": {"host_band_gap_eV": 5.48, "stable_charges": [1, 0], "further_charges_may_be_stable": true, "transition_levels": [{"charges": "+1/0", "above_valence_band_eV": 4.56, "below_conduction_band_eV": 0.93, "kind": "electron localised at the defect"}], "formation_energy_with_fermi_level_at_valence_band_top_eV": {"+1": -4.18, "0": 0.38, "-1": 6.12}, "formation_energy_with_fermi_level_in_mid_gap_eV": -1.44, "growth_for_these_energies": {"favours_the_defect": "most", "chemical_potentials_from_elements_at_0_K_eV": {"Zr": -0.15, "Dy": -1.28}, "in_equilibrium_with": ["solid ZrO (structure by analogy)", "solid Dy₄Zr₃O₁₂ (structure by analogy)"]}, "unpaired_electrons_outside_4f_shells": {"+1": 0, "0": 1}, "capture_of_a_carrier": {"charge_before": 0, "captures": "hole", "zero_phonon_line_eV": 4.56, "relaxation_energy_eV": 1.04, "mean_phonon_energy_meV": 62, "huang_rhys_factor": 16.8, "classical_barrier_to_nonradiative_capture_eV": 2.99, "emission_peak_if_radiative_eV": 3.52, "emission_width_at_300_K_eV": 0.65}}, "structure": {"cell": {"a": 10.598}, "sites": [["Dy", "8a", 0, 0, 0], ["Dy", "24d", 0.2825, 0, 0.25], ["O", "48e", 0.0986, 0.141, 0.6295]], "relaxed_in": "r²SCAN", "starting_structure": "a calculated one from the Materials Project"}, "ground_state": {"method": "r²SCAN", "program": "our DFT code", "energy_above_hull_meV_per_atom": 0, "magnetic_order_without_4f_moments": "none"}, "notes_on_the_results": {"notes": ["Charges from +1 to −1 were calculated, in a supercell of 80 atoms whose images lie 10.6 Å apart. There, at one mean-value k-point, away from Γ, VASP relaxed 20 defect structures with PBEsol, and then, with r²SCAN, the best at each charge that the defect held. A relaxation stops, often at its first step in the second functional, once it is predicted to gain under 4 meV more in the first or 8 meV in the second, and that gain is counted. One that runs out of steps may have up to 50 meV left. The size correction (after Kumagai and Oba) uses a static permittivity of 12.8. Each of two sites of Dy had its own search through the charges. The numbers here are for the site Dy1, on which the defect costs least in r²SCAN, to within 0.05 eV, at a charge of 0.", "The formation energies and levels are from single points in our DFT code with r²SCAN, at the same k-point, on the structures that VASP relaxed: the perfect cell's and the defect's at charges of +1, 0 and −1, and also as the trapped electron distorts it. The elements' energies are our DFT code's too, as the chemical potentials are. The structures, the spins, the orbitals that decide which states count, the changes in the larger supercell and the relaxation that follows a capture are VASP's. So are r²SCAN's own gap and band edges above, and the energy by which the perfect crystal traps a carrier, which therefore compares only roughly with the energies here. Any other structure's energy is VASP's, plus the two codes' difference at the nearest of those charges. Our DFT code holds the 4f electrons of Dy in the core too, with an f projector that was set by agreement with VASP.", "With r²SCAN, VASP also relaxed the states that are stable or nearly so in a larger supercell, of 160 atoms whose images lie 15.0 Å apart, and corrected them likewise. That changed their energies by 0.00 eV at +1, −0.01 eV at 0 with the electron trapped and +0.03 eV at −1. The results include those changes, while the structures, the relaxation that follows a capture and any other state's energy are the first cell's. Counting from the valence-band top, the first cell alone gave (+1/0) at 4.56 eV.", "At the level (+1/0) the electron is localised on a single Zr (one with 6 O neighbours). Its energy is taken from the orbital that it fills, in the distorted cell with that orbital empty, since r²SCAN would spread it out, and moves with the conduction-band bottom from r²SCAN to HSE06. It isn't known whether the defect can turn negative, since no starting structure put a second electron into the first one's distortion.", "At a charge of +1, it has 6 O at 2.14 Å, where Dy had 6 O at 2.28 Å. At a charge of 0 the defect has the localised electron. 72% of its orbital is on one Zr. The Zr's 6 bonds to O, of 2.14 Å, lengthen by 0.09 Å.", "At a charge of 0 the defect can capture a hole from the valence-band top, which frees 4.56 eV. The atoms then move, by 1.9 amu^½ Å in mass-weighted distance, and give 1.04 eV to phonons, so the emission peaks at 3.52 eV. Of that relaxation, 0.34 eV is the correction for the cell's size, mostly for the ions' polarisation beyond it. The motion and its forces are only those within the cell. By the forces that set off that motion, the phonons' mean energy is 62 meV, and so the Huang–Rhys factor is 17. That makes the band 0.59 eV wide at half its height in the cold, and 0.65 eV at 300 K. The two states' parabolas cross 3.0 eV up, which is the classical barrier to capture without light. Any error in HSE06's gap passes into these energies. Stiff modes rule the phonons' mean energy, so the Huang–Rhys factor is a lower bound. The hole is taken from its band's edge, though by this method it first traps itself in this crystal, by 0.48 eV, which would lower the zero-phonon line by as much. In our tests in GaN, this method's emission peaks were 0.15 to 0.9 eV too low.", "The levels on the other site are only for information, and are from r²SCAN's energies in the first supercell, counted from HSE06's valence-band top. On Dy2 it costs 0.05 eV less in mid-gap, and has (+1/0) at 4.85 eV; (0/−1) unsettled at 5.41 eV.", "Whether the perfect crystal traps an electron as deeply isn't known.", "O₂ is taken as no richer than at 1000 K and 1 bar, and all else is at 0 K. With the Fermi level less than 4.18 eV above the valence-band top its energy is below zero, so it would form until it had pushed the Fermi level back.", "The remaining notes are on the crystal's structure and ground state.", "Only estimates put some other structures of this formula higher, so one may still be lower. They rest partly on a stored DFT result in VASP's r²SCAN+rVV10, shifted by a fit to the scale of our DFT code's r²SCAN, and partly on a structure that a learned potential relaxed, and DFT didn't."]}, "run_times": {"this_property": ["Our DFT code, r²SCAN single point (40 atoms, 3×3×3 k-mesh): 10 s on 4 vCPUs (AMD EPYC).", "Our DFT code, r²SCAN single point, 5 runs (80 atoms, 1 k-point): from 22 s (charged cell) to 58 s (spin-polarised) on 16 vCPUs (Intel Xeon), summing to 2.8 min.", "Our DFT code, HSE06 single point with band energies (40 atoms, 2×2×2 k-mesh, bands at 2 k-points): 2.6 min on 16 vCPUs (AMD EPYC).", "Our DFT code, r²SCAN single point with band energies (40 atoms, 32 k-points, bands at 4 k-points): 18 s on 4 vCPUs (AMD EPYC).", "Our DFT code, r²SCAN single point with band energies (40 atoms, 32 k-points, bands at 12 k-points): 25 s on 16 vCPUs (Intel Xeon).", "Our DFT code, r²SCAN DFPT Γ-point phonons, permittivity and Born charges with their ground state (40 atoms, 3×3×3 k-mesh): 9.3 min on 16 vCPUs (AMD EPYC).", "pydefect, finite-size charge corrections, 37 runs: 2 to 5 s each on 4 vCPUs, summing to 93 s.", "Its runs, timed or not, include those on the perfect crystal, and any on an element, but not those behind its hull of competing phases."]}}